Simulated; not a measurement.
{"material": "amorphous SiO₂/largely crystalline HfO₂ with an oxide layer of Sm, at 3.6×10¹⁴ cations/cm²", "family": "thinner and thicker dipole layers between amorphous silica and largely crystalline hafnia", "design": {"dopant": "Sm", "codopant": null, "share": 50, "cations": 4}, "added_cations_1e14_per_cm2": {"Sm": 3.63}, "method": "Learned potentials made this structure. NEP89 quenched the two films, and PET-MAD relaxed them, and then, with every mass set to 25 u, melted the middle of the stack at 5000 K, held it at 3200 K for 4.5 ps, cooled it to 1400 K in 9 ps and then to 100 K, and relaxed it. r²SCAN in our DFT code at 500 eV (PAW, Γ point, dipole correction) then relaxed it for up to 12 steps, towards 0.12 eV/Å. Atoms tagged 0 stayed where the potentials put them, and those tagged 2 moved as one body. The undoped stacks' and crystalline oxides' values were calculated beforehand in our DFT code, with the same PAW files. A threshold shift is the vacuum step of a blank, which is the same stack with a layer of HfO₂, less this stack's. The learned potential is poor for open 4f shells, so it melted Y in place of Sm, and only the DFT relaxation tells the two apart. There Sm is trivalent, with its 4f electrons held in the core, so their levels are left out of the gap. The blank's layer has as many cations as this one. What HSE06 adds to the blank is taken from a blank with eight. No cell was tested for whether bonds still join the silica to the hafnia.", "check_against_measurements": "At this dose the method failed its check. With La, Al and Y, mean shifts from the blank were 0.165 V off, where predicting no shift gives 0.166, though the three came out in the measured order. From the stack with no layer, which wasn't the check's zero, they were 0.05 V off. The measured values were interpolated or scaled from other doses, and the other elements and quantities are unchecked at this one. No measured shift was compared for Sm.", "limits": "There is no silicon channel, gate metal or fixed charge, and the layer was put at the interface by hand. The potentials have no explicit long-range electrostatics. PET-MAD's energies favour large dipoles more than r²SCAN's do, so it probably exaggerates differences between layers. The slab's free faces can set its gap. The melt's height is fixed by an assumed volume for each oxide, which the added thickness mostly repeats.", "note": "This is one small glass. Its step scatters from glass to glass by 0.6 to 1.2 V, depending on the layer, so only the mean of many is a prediction. A state's shares are as our DFT code divides it among the atoms, and another division would give other shares.", "caution": "Some of these results are doubtful; see the notes after them.", "zero_of_the_shifts": "The blank only adds HfO₂ to HfO₂, which should shift nothing, yet its vacuum step lies 0.21 ± 0.05 V from that of the stack with no layer, for an unknown cause. So the zero of these shifts is unsure by about that much, and those from the blank were mostly more negative than the measured ones.", "threshold_shift_of_all_cells_V": {"mean": -0.344, "standard_error": 0.074, "cells": 128, "mean_from_the_stack_with_no_layer": -0.13}, "r2SCAN": {"vacuum_step_hafnia_less_silica_eV": 0.447, "slab_gap_eV": 3.687, "highest_filled_state_shares": {"O": 0.95, "Si": 0.0, "Hf": 0.05, "Sm": 0.0}, "lowest_empty_state_shares": {"O": 0.68, "Si": 0.24, "Hf": 0.06, "Sm": 0.02}, "threshold_shift_V": -1.106, "largest_force_left_eV_per_angstrom": 0.833, "dopants": {"Sm": {"effective_coordination_number": 5.14, "oxygen_bond_angstrom": 2.321, "share_of_its_oxygens_on_Si": 0.39, "share_of_its_oxygens_on_Hf": 0.78}}, "Si_O_Si_bridges": 43, "oxygens_on_one_Si": 10, "O_O_bonds": 0}, "structure_from_the_learned_potentials": {"cell_angstrom": [10.5, 10.5, 28.0], "elements": "O O Si O O Si O O O O Si Si O Si O O Si Si Si O Si O O O Si Si O O O O Si Si O O O O Si O O O O O Si O Si Si O Si O O O O Si O O O O O O O O Si O Si Si Si O O Si O O O O O Hf O O O O O O Hf Hf Hf Hf O Hf Hf O O O O O O O Hf O Hf O O O O O O Hf O Hf Hf O O Hf O Hf O O O O O Hf Hf Hf O O Hf O O O Hf O O O Hf Hf O O Hf O O O O Hf Hf O O O Sm O O Sm O Sm Sm O O", "tags": "1001110011011110011100101001010001101000000101000011000101100111111101012112212121111221111122222121122112221122212211111111222211122122121122221111111111", "positions_angstrom": [[9.052, 4.103, 12.256], [4.109, 6.675, 7.504], [1.584, 4.051, 8.027], [9.095, 9.372, 12.27], [7.061, 5.452, 11.276], [1.762, 4.142, 11.2], [2.352, 7.379, 5.751], [8.678, 5.124, 7.644], [3.626, 1.891, 10.099], [8.206, 3.764, 9.59], [1.629, 8.667, 6.472], [8.479, 5.609, 12.132], [0.833, 7.949, 12.614], [1.654, 8.725, 9.668], [5.785, 8.048, 12.029], [1.655, 8.47, 8.098], [7.398, 9.168, 8.56], [2.089, 7.06, 12.052], [8.173, 10.475, 11.431], [4.629, 1.97, 12.551], [3.836, 0.393, 6.329], [2.869, 3.189, 7.559], [4.233, 9.845, 13.101], [0.127, 3.354, 7.863], [4.392, 2.764, 11.211], [7.943, 5.652, 6.28], [7.91, 9.407, 5.46], [0.134, 8.758, 10.232], [6.96, 10.434, 7.64], [1.479, 5.512, 12.1], [5.672, 6.67, 7.924], [6.789, 10.482, 6.019], [5.194, 10.15, 5.779], [2.373, 10.147, 9.854], [5.113, 2.328, 15.222], [5.534, 3.272, 6.686], [10.045, 8.209, 11.643], [0.074, 8.82, 5.984], [6.182, 8.06, 8.62], [6.534, 6.389, 6.593], [7.602, 4.289, 5.408], [2.514, 9.981, 6.077], [3.943, 3.288, 6.33], [4.903, 10.101, 10.42], [9.007, 8.393, 6.186], [5.382, 9.594, 11.942], [3.984, 0.674, 7.935], [2.973, 6.073, 6.498], [8.116, 2.613, 7.311], [3.692, 1.853, 5.575], [0.742, 2.96, 11.674], [1.606, 4.4, 9.618], [9.042, 3.619, 8.159], [3.614, 4.779, 5.676], [7.008, 1.477, 5.375], [3.316, 7.122, 13.085], [8.846, 6.849, 5.633], [3.36, 4.0, 11.465], [9.724, 2.06, 13.809], [8.65, 8.45, 7.784], [5.913, 5.393, 8.892], [3.776, 0.397, 9.542], [8.947, 1.424, 11.398], [9.743, 2.59, 12.309], [5.037, 3.957, 15.008], [6.757, 4.474, 9.971], [9.339, 6.763, 11.385], [5.761, 3.348, 10.542], [7.038, 2.917, 6.145], [7.882, 9.791, 9.976], [1.665, 5.462, 7.249], [6.765, 0.011, 12.254], [0.424, 6.124, 22.619], [5.108, 4.386, 16.61], [2.788, 4.609, 18.402], [8.064, 7.865, 20.61], [5.343, 0.87, 20.805], [9.176, 6.017, 18.951], [8.108, 2.613, 22.564], [5.829, 9.481, 15.479], [0.418, 2.624, 22.624], [6.133, 2.32, 17.162], [2.528, 8.061, 18.458], [8.47, 7.8, 18.266], [3.753, 8.409, 14.896], [0.416, 9.627, 22.625], [6.816, 4.365, 22.192], [5.486, 9.685, 17.389], [9.32, 9.502, 18.969], [8.734, 8.407, 16.429], [4.565, 1.0, 17.378], [2.201, 7.348, 15.537], [8.064, 4.362, 20.606], [8.108, 9.61, 22.57], [5.343, 4.37, 20.802], [1.566, 7.875, 22.196], [0.093, 0.872, 20.808], [2.918, 0.918, 18.516], [2.814, 7.881, 20.609], [3.656, 2.769, 18.98], [4.019, 9.609, 19.005], [8.064, 0.862, 20.612], [5.343, 7.873, 20.804], [9.449, 2.583, 18.892], [5.499, 6.432, 17.088], [0.091, 7.874, 20.809], [4.228, 2.62, 21.091], [6.814, 7.865, 22.195], [8.056, 6.168, 13.587], [4.286, 5.97, 18.728], [1.564, 0.875, 22.199], [8.113, 6.109, 22.565], [9.479, 2.619, 21.093], [4.097, 8.065, 17.05], [5.667, 2.618, 22.619], [2.859, 9.626, 22.569], [1.32, 1.781, 17.721], [7.925, 3.267, 16.502], [8.275, 4.174, 18.472], [3.758, 1.126, 14.204], [8.22, 4.904, 15.248], [10.172, 4.627, 15.208], [3.888, 4.662, 14.171], [10.189, 0.69, 18.233], [2.814, 4.373, 20.606], [2.864, 6.125, 22.56], [2.862, 2.628, 22.567], [9.481, 6.119, 21.093], [6.484, 7.991, 18.111], [3.095, 10.177, 15.441], [1.673, 6.302, 18.543], [9.477, 9.622, 21.096], [6.813, 0.865, 22.196], [7.098, 0.521, 17.235], [5.67, 6.118, 22.616], [4.231, 6.122, 21.087], [2.168, 2.172, 14.322], [0.093, 4.37, 20.808], [2.115, 4.212, 16.609], [6.553, 3.322, 18.747], [1.569, 4.372, 22.194], [4.227, 9.622, 21.094], [5.666, 9.618, 22.622], [2.814, 0.879, 20.612], [9.747, 0.721, 16.363], [5.482, 6.184, 13.047], [1.456, 9.768, 18.398], [7.542, 5.802, 16.961], [0.512, 2.473, 15.586], [2.419, 7.548, 10.533], [8.08, 10.085, 15.427], [1.855, 5.428, 14.844], [5.28, 6.859, 15.138], [6.439, 4.367, 14.287]]}, "structure_after_r2SCAN": {"cell_angstrom": [10.5, 10.5, 28.0], "elements": "O O Si O O Si O O O O Si Si O Si O O Si Si Si O Si O O O Si Si O O O O Si Si O O O O Si O O O O O Si O Si Si O Si O O O O Si O O O O O O O O Si O Si Si Si O O Si O O O O O Hf O O O O O O Hf Hf Hf Hf O Hf Hf O O O O O O O Hf O Hf O O O O O O Hf O Hf Hf O O Hf O Hf O O O O O Hf Hf Hf O O Hf O O O Hf O O O Hf Hf O O Hf O O O O Hf Hf O O O Sm O O Sm O Sm Sm O O", "tags": "1001110011011110011100101001010001101000000101000011000101100111111101012112212121111221111122222121122112221122212211111111222211122122121122221111111111", "positions_angstrom": [[9.1, 4.182, 12.134], [4.109, 6.675, 7.504], [1.584, 4.051, 8.027], [9.099, 9.45, 12.265], [7.141, 5.53, 11.133], [1.805, 4.226, 11.183], [2.352, 7.379, 5.751], [8.678, 5.124, 7.644], [3.662, 1.949, 10.125], [8.225, 3.744, 9.576], [1.629, 8.667, 6.472], [8.549, 5.691, 11.98], [0.797, 8.027, 12.61], [1.657, 8.824, 9.655], [5.751, 8.141, 11.984], [1.655, 8.47, 8.098], [7.398, 9.168, 8.56], [2.084, 7.16, 12.061], [8.193, 10.556, 11.366], [4.806, 2.121, 12.566], [3.836, 0.393, 6.329], [2.869, 3.189, 7.559], [4.278, 9.977, 13.09], [0.127, 3.354, 7.863], [4.439, 2.842, 11.216], [7.943, 5.652, 6.28], [7.91, 9.407, 5.46], [0.143, 8.916, 10.218], [6.96, 10.434, 7.64], [1.508, 5.622, 11.997], [5.672, 6.67, 7.924], [6.789, 10.482, 6.019], [5.194, 10.15, 5.779], [2.35, 10.257, 9.811], [5.157, 2.526, 15.312], [5.534, 3.272, 6.686], [10.054, 8.297, 11.59], [0.074, 8.82, 5.984], [6.182, 8.06, 8.62], [6.534, 6.389, 6.593], [7.602, 4.289, 5.408], [2.514, 9.981, 6.077], [3.943, 3.288, 6.33], [4.895, 10.16, 10.4], [9.007, 8.393, 6.186], [5.413, 9.69, 11.905], [3.984, 0.674, 7.935], [2.973, 6.073, 6.498], [8.116, 2.613, 7.311], [3.692, 1.853, 5.575], [0.787, 3.03, 11.608], [1.653, 4.438, 9.593], [9.042, 3.619, 8.159], [3.614, 4.779, 5.676], [7.008, 1.477, 5.375], [3.281, 7.234, 13.125], [8.846, 6.849, 5.633], [3.407, 4.079, 11.448], [9.705, 2.09, 13.664], [8.65, 8.45, 7.784], [5.913, 5.393, 8.892], [3.774, 0.465, 9.539], [8.991, 1.478, 11.257], [9.778, 2.654, 12.196], [5.014, 4.139, 15.055], [6.795, 4.486, 9.926], [9.392, 6.856, 11.226], [5.804, 3.391, 10.525], [7.038, 2.917, 6.145], [7.908, 9.788, 9.958], [1.665, 5.462, 7.249], [6.785, 0.115, 12.164], [0.832, 6.162, 22.263], [4.857, 4.77, 16.571], [3.327, 4.607, 18.031], [8.472, 7.904, 20.254], [5.752, 0.908, 20.449], [9.664, 6.055, 18.589], [8.517, 2.652, 22.209], [6.281, 9.456, 15.121], [0.827, 2.663, 22.268], [6.85, 2.254, 16.667], [2.925, 8.158, 18.02], [8.943, 7.828, 17.948], [4.219, 8.605, 14.816], [0.825, 9.665, 22.269], [7.225, 4.403, 21.836], [5.956, 9.81, 17.063], [9.752, 9.514, 18.606], [9.305, 8.15, 16.044], [5.442, 1.193, 17.555], [2.506, 7.99, 15.705], [8.472, 4.401, 20.251], [8.517, 9.649, 22.215], [5.752, 4.408, 20.446], [1.974, 7.914, 21.84], [0.502, 0.91, 20.452], [3.435, 0.946, 18.094], [3.222, 7.92, 20.253], [3.984, 2.804, 18.644], [4.449, 9.658, 18.64], [8.472, 0.9, 20.256], [5.752, 7.911, 20.448], [9.9, 2.619, 18.532], [5.863, 6.575, 16.98], [0.5, 7.913, 20.453], [4.636, 2.659, 20.735], [7.223, 7.904, 21.839], [8.066, 6.281, 13.39], [4.726, 6.16, 18.591], [1.972, 0.913, 21.843], [8.522, 6.148, 22.209], [9.888, 2.658, 20.738], [4.643, 8.151, 16.837], [6.076, 2.656, 22.263], [3.268, 9.665, 22.214], [1.787, 1.78, 17.366], [8.646, 3.371, 16.142], [8.752, 4.226, 18.18], [3.958, 1.246, 14.2], [8.482, 5.097, 15.05], [10.432, 5.006, 14.878], [3.903, 4.731, 14.087], [10.716, 0.68, 17.957], [3.223, 4.411, 20.25], [3.273, 6.163, 22.204], [3.27, 2.666, 22.212], [9.89, 6.157, 20.737], [6.99, 8.168, 17.796], [3.939, 10.462, 15.841], [2.174, 6.343, 17.915], [9.886, 9.66, 20.741], [7.221, 0.903, 21.84], [7.709, 0.478, 16.704], [6.079, 6.157, 22.26], [4.64, 6.16, 20.732], [2.226, 1.885, 14.142], [0.502, 4.408, 20.452], [2.269, 4.154, 16.398], [6.986, 3.4, 18.195], [1.977, 4.411, 21.838], [4.635, 9.66, 20.739], [6.075, 9.656, 22.267], [3.223, 0.917, 20.257], [10.245, 0.62, 16.084], [5.487, 6.129, 12.892], [1.875, 9.848, 18.16], [7.811, 5.819, 16.788], [0.635, 2.671, 15.45], [2.431, 7.694, 10.557], [8.728, 9.904, 14.946], [1.991, 5.902, 15.11], [5.423, 6.926, 14.939], [6.516, 4.469, 14.476]]}, "notes_on_the_results": {"known_limit": "Where our DFT code holds a lanthanide's 4f shell in the core, it uses pslibrary's PAW files with an added f projector. That projector was set by agreement with VASP, so a repeat in VASP isn't wholly independent. "}, "run_times": ["melt and quench of 2 cells with the learned potential PET-MAD, 64 runs (154 atoms): 2,962 to 6,970 s each on 4 vCPUs (AMD EPYC).", "r²SCAN relaxation in our DFT code, 128 runs (154 atoms): 125 to 928 s each on 16 vCPUs (AMD EPYC, Intel Xeon).", "HSE06 single point in our DFT code, 4 runs (154 atoms): 391 to 704 s each on 16 vCPUs (AMD EPYC, Intel Xeon)."]}